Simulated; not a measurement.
{"formula": "C10H12Br4CuN2", "space_group": "C2/c", "property": "magnetic ground state among collinear orders", "method": {"name": "r²SCAN+rVV10", "program": "dft", "known_error": "On insulators without a U in our tests, it told rightly whether a magnet has a net moment or is an antiferromagnet in 124 of 135, missed measured ordered moments by 0.4 μB on average, and gave an order to 9 of 22 that really have none. Its competing phases and elements may have used any of our builds. Put on one zero, their energies agreed within 0.13 meV per atom in nine of ten, but about one magnetic run in fifty ended in another state."}, "notes": ["The moments are spins alone, and a site's is that within a sphere whose radius is about 0.4 of its atom's shortest bond.", "A label such as Br1 counts that element's sites, in the structure's order.", "r²SCAN binds monovalent Cu in halides too weakly against divalent Cu and the metal, by 0.3 to 0.5 eV for each Cu atom in our tests against measurement. So it makes the real CuCl, CuBr and CuI unstable, and halides with less Cu too stable.", "Without a U, the gap in r²SCAN+rVV10 of a compound with moments on an open d shell can be several times too narrow."], "caution": "Some of these results are doubtful; see the notes after them.", "structure": {"cell": {"a": 8.019, "b": 13.827, "c": 13.586, "beta": 97.51}, "sites": [["N", "8f", 0.1673, 0.1105, 0.4551], ["H", "8f", 0.0764, 0.29, 0.9851], ["H", "8f", 0.0564, 0.1935, 0.8304], ["H", "8f", 0.0739, 0.2304, 0.3751], ["H", "8f", 0.1179, 0.0405, 0.6834], ["H", "8f", 0.2258, 0.0878, 0.3962], ["H", "8f", 0.2404, 0.508, 0.4632], ["Cu", "4e", 0, 0.5386, 0.25], ["C", "8f", -0.0041, 0.2237, 0.5227], ["C", "8f", 0.0089, 0.1692, 0.6093], ["C", "8f", 0.077, 0.1926, 0.4451], ["C", "8f", 0.1037, 0.0846, 0.617], ["C", "8f", 0.1833, 0.0564, 0.5378], ["Br", "8f", 0.1138, 0.428, 0.1423], ["Br", "8f", 0.2301, 0.3508, 0.7741]], "relaxed_in": "r²SCAN+rVV10", "starting_structure": "a measured one from the Crystallography Open Database"}, "values": {"magnetic_order": "ferromagnetic", "kind_of_order_is_decided_in_this_method": false, "net_moment_μB_per_formula_unit": 1.0, "magnetisation_T": 0.031, "site_moments_μB": {"Cu": 0.51, "Br1": 0.08, "Br2": 0.07}, "list_of_orders": [{"order": "parallel spins", "energy_meV_per_magnetic_atom": 0}, {"order": "spins opposed in half of the Cu–Cu pairs at 6.88 Å and none at 7.99 Å", "energy_meV_per_magnetic_atom": 0.0}, {"order": "spins opposed in all of the Cu–Cu pairs at 6.88 Å and none at 7.99 Å", "energy_meV_per_magnetic_atom": 0.1}, {"order": "spins opposed in none of the Cu–Cu pairs at 6.88 Å and half at 7.99 Å", "energy_meV_per_magnetic_atom": 0.1}]}, "ground_state": {"method": "r²SCAN+rVV10", "program": "dft", "energy_above_hull_meV_per_atom": 173}, "notes_on_the_results": {"notes": ["By their coarse meshes of k-points, the list's energies can be several meV off.", "The lowest orders that were compared lie within 1 meV per magnetic atom of each other, so in this method the crystal would order only below about 10 K, if at all, unless other pairs of spins couple more strongly.", "Its volume ends 7% smaller than in the measured structure from which it began. The calculation leaves out thermal and zero-point expansion.", "The magnetic order is undecided, since the lowest states are too close to rank with confidence. One of them has opposed spins and no net moment, and the values are for another.", "This is the lowest state found from ten collinear starts. The list's distances and energies, per Cu, are from rougher runs with fewer k-points, on the structure relaxed from parallel spins. In the rougher runs, an opposed order at +0.3 meV per Cu has a gap in r²SCAN+rVV10 that is 0.08 eV wider than parallel spins'. The list leaves out further states, from +0.2 up."]}}